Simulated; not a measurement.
{"formula": "Ag2Ga2TeSe3", "space_group": "C2", "property": "surface energy and band edges", "of": {"face": "(1 1 0)", "terminations": ["Se, with Ga at 0.48 Å beneath it as cut", "Ag, with Se at 0.82 Å beneath it as cut"]}, "method": {"name": "r²SCAN+rVV10 on a slab, with HSE06 for the band edges that are marked so", "program": "dft", "known_error": "In our tests on ten faces, ionisation energies were on average 0.4 eV off in HSE06 and 0.8 in r²SCAN, and up to 1.1 and 1.7 too low (MgO), and seven faces' affinities 0.3 and 0.4 eV off on average, and up to 0.9 and 1.2; the surface energy is untested."}, "notes": ["The cut breaks 7.7 Ag–Se (2.63 to 2.65 Å) and 2.6 Ga–Se (2.42 Å) bonds per nm², for the two new faces together.", "The slab's two sides differ, so its energy and stress are their means, and any pair of numbers is in the order of the terminations.", "The slab is bare and stoichiometric. A learned potential (PET-OMat) chose its cut and starting positions, from which r²SCAN+rVV10 relaxed it, with its middle held. A reconstruction may have been missed.", "The values leave out spin–orbit coupling.", "The remaining notes are on the crystal's structure and ground state.", "r²SCAN+rVV10 puts Cu's and Ag's filled d levels too high, so such a compound's gap is typically 0.6 to 1.1 eV too narrow, and can close."], "caution": "Some of these results are doubtful; see the notes after them.", "values": {"mean_surface_energy_J_per_m2": 0.49, "ionisation_energy_eV": [5.68, 5.22], "electron_affinity_eV": [4.87, 4.4], "ionisation_energy_hse06_eV": [6.0, 5.5], "electron_affinity_hse06_eV": [4.63, 4.14], "mean_tensile_surface_stress_averaged_over_directions_N_per_m": -0.1, "outer_atoms_move_out_from_slab_middle_A": [{"Se": -0.11}, {"Ag": -0.93}]}, "structure": {"cell": {"a": 12.629, "b": 6.01, "c": 6.144, "beta": 117.71}, "sites": [["Ag", "4c", 0.1343, 0, 0.8754], ["Ga", "4c", 0.1276, 0.4748, 0.3867], ["Te", "2a", 0, 0.7146, 0], ["Se", "2b", 0, 0.2561, 0.5], ["Se", "4c", 0.251, 0.2306, 0.286]], "relaxed_in": "r²SCAN+rVV10", "starting_structure": "a calculated one from the Materials Project", "slab": {"atoms": 32, "thickness_A": 21.2, "surface_cell": {"a": 6.14, "b": 6.99, "gamma": 114.8}}}, "ground_state": {"method": "r²SCAN+rVV10", "program": "dft", "energy_above_hull_meV_per_atom": 12, "magnetic_order": "none"}, "notes_on_the_results": {"notes": ["Relaxing forms new Ag–Ag bonds of 2.84 Å.", "It moves Ag atoms by up to 1.1 Å, so the values are of a face that has rearranged, and may no longer end as it was cut.", "Another cut of this face gives 0.47 J/m², as the mean of its two sides."]}, "run_times": {"this_property": ["The learned potential PET-OMat, first guess at the structure, which DFT may not use (8 atoms): 25 s on 4 vCPUs (Intel Xeon).", "The learned potential PET-OMat, screening and relaxations of candidate slabs, 3 runs (at most 128 atoms): from 47 s (1 face) to 3.8 min (15 faces) on 16 vCPUs (Intel Xeon), summing to 5.8 min.", "r²SCAN+rVV10 single point, 13 runs (cell with vacuum): from 18 s (24 atoms, 9 k-points) to 2.0 min (32 atoms, 25 k-points) on 16 vCPUs (Intel Xeon), summing to 14 min.", "r²SCAN+rVV10 single point, 6 runs: from 16 s (8 atoms, 175 k-points) to 3.1 min (24 atoms, 20 k-points, cell with vacuum) on 4 vCPUs (Intel Xeon), summing to 9.2 min.", "r²SCAN+rVV10 relaxation in a fixed cell (24 atoms, 16 k-points, cell with vacuum, 6 steps): 5 s on one H100 GPU.", "r²SCAN+rVV10 relaxation in a fixed cell, 6 runs (16 k-points, cell with vacuum): from 57 s (24 atoms, 5 steps) to 2.4 min (32 atoms, 5 steps) on 16 vCPUs, summing to 9.2 min.", "r²SCAN+rVV10 relaxation in a fixed cell (24 atoms, 16 k-points, cell with vacuum, 5 steps): 2.0 min on 4 vCPUs (Intel Xeon 6975P-C).", "r²SCAN+rVV10 single point with band energies, 4 runs (32 atoms, bands at 20 k-points, cell with vacuum): from 78 s (20 k-points) to 1.9 min (25 k-points) on 16 vCPUs (Intel Xeon), summing to 6.7 min.", "r²SCAN+rVV10 single point with band energies, 2 runs (8 atoms, bands at 1 k-point): 21 s (75 k-points) and 27 s (5×5×5 k-mesh) on 4 vCPUs (Intel Xeon).", "HSE06 single point with band energies (8 atoms, 75 k-points, bands at 2 k-points): 36 s on 16 vCPUs (AMD EPYC).", "HSE06 single point, 4 runs (24 atoms, 9 k-points, cell with vacuum): 74 s to 3.4 min each on 16 vCPUs (Intel Xeon), summing to 9.0 min.", "Together these used 13 vCPU-hours and 5 s of an H100.", "These runs were for 4 cuts of its faces together."]}}